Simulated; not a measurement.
{"formula": "LiGdF4", "space_group": "I4_1/a", "property": "relaxed structure and ground state", "method": {"name": "revPBE+D3", "program": "dft", "in_general": "The crystal is relaxed with density functional theory in a plane-wave PAW code, using revPBE+D3, with spin. That is revPBE, a GGA functional, with the D3(BJ) correction for dispersion forces. DFT starts from a learned potential's guess (PET-MAD or PET-OMat) where that lies near the starting structure, and from the starting structure too where the guess goes far. A few collinear magnetic orders are tried wherever a moment survives, and the relaxation keeps the starting symmetry unless such an order lowers it. All this is at 0 K, for perfectly ordered crystals, without zero-point energy, spin–orbit coupling or a Hubbard U."}, "structure": {"origin_choice": 2, "cell": {"a": 5.254, "c": 11.046}, "sites": [["Li", "4a", 0, 0.25, 0.125], ["Gd", "4b", 0, 0.25, 0.625], ["F", "16f", 0.1625, 0.0276, 0.7945]], "relaxed_in": "revPBE+D3", "starting_structure": "a calculated one, made by putting other elements into a structure from the Materials Project or the Crystallography Open Database and relaxing it with the learned potential PET-OMat", "before_relaxation": {"space_group": "I4_1/a", "origin_choice": 2, "cell": {"a": 5.285, "c": 11.048}, "sites": [["Li", "4a", 0, 0.25, 0.125], ["Gd", "4b", 0, 0.25, 0.625], ["F", "16f", 0.1624, 0.0298, 0.7948]]}}, "values": {"volume_Å3_per_atom": 12.7, "density_g_per_cm3": 5.23, "formation_energy_eV_per_atom": -3.673, "band_gap_eV": 4.75, "least_direct_gap_eV": 4.75, "magnetic_order": "antiferromagnetic", "net_spin_moment_μB_per_formula_unit": 0.0, "largest_atomic_spin_moment_μB": 6.83}, "notes_on_the_results": {"notes": ["Relaxed LiGdF₄: space group I4_1/a, 12 atoms in the primitive cell, 12.70 Å³ per atom, 5.23 g/cm³", "Neighbours: Li has 4 F at 1.91 Å [LiF₄ tetrahedron, angles 103 to 124°]. Gd has 8 F (4 at 2.30 and 4 at 2.37 Å) [GdF₈ triangular dodecahedron]. F has 1 Li at 1.91 Å and 2 Gd at 2.30 and 2.37 Å. The shortest Li–Gd distance is 3.71 Å, Li–Li 3.81 Å and Gd–Gd 3.81 Å.", "Formation energy: −3.673 eV per atom, from bcc Li (space group Im-3m), hcp Gd (space group P6_3/mmc, antiferromagnetic in revPBE+D3, unlike the real metal) and F₂ molecules.", "Magnetism: antiferromagnetic, with no net moment. Spins are opposed in all of the Gd–Gd pairs at 3.81 Å and in none at 5.25 Å. The spins form alternating (001) layers, 2.8 Å apart. The moments within atomic spheres, whose radii are about 0.4 of each atom's shortest bond and so grow with it, are Gd ±6.83 μB.", "This is the lowest state found from six collinear starts. On the structure relaxed from parallel spins, rougher runs with fewer k-points give the states these energies in meV per Gd, by the share of Gd–Gd pairs that are opposed: this order (all at 3.81 Å and none at 5.25 Å), −0.6; 3/4 at 3.81 Å and half at 5.25 Å, −0.5; half at 3.81 Å and none at 5.25 Å, −0.3; half at 3.81 Å and all at 5.25 Å, −0.3; parallel, 0. With the full k-points, and relaxed only where that promised a gain, this state lies 0.6 meV per Gd below parallel spins. This order promised next to none, so its structure is the one to which the parallel start relaxed. The list leaves out further states, from −0.2 up.", "Band gap (revPBE+D3): 4.75 eV, direct, at a point near k = (0.24, 0.28, 1). The conduction bands are as low at the zone-boundary point k = (0.5, 0.5, 0), to within 0.01 eV. Here k is in the reciprocal axes of the conventional cell."]}, "run_times": {"this_calculation": ["revPBE+D3 single point, 10 runs (spin-polarised): from 4 s (12 atoms, 4×4×4 k-mesh, light settings) to 17 s (12 atoms, 245 k-points) on 4 vCPUs, summing to 1.8 min.", "revPBE+D3 relaxation (12 atoms, 75 k-points, spin-polarised, 6 steps): 16 s on 4 vCPUs (Intel Xeon).", "revPBE+D3 single point with band energies (12 atoms, 245 k-points, bands at 82 k-points, spin-polarised): 11 s on 16 vCPUs (AMD EPYC).", "revPBE+D3 single point with band energies (12 atoms, 245 k-points, bands at 26 k-points, spin-polarised): 40 s on 4 vCPUs (Intel Xeon).", "s-dftd3, D3 dispersion energies at several volumes (12 atoms): 1 s on 4 vCPUs (AMD EPYC).", "Together these used 14 vCPU-minutes."]}}